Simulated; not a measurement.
{"formula": "Ca2ZnAl3", "space_group": "Cm", "property": "Bader charges", "method": {"name": "r²SCAN, with Bader's analysis of the density", "program": "our DFT code", "known_error": "In our tests on over 100 crystals, our DFT code's and VASP's mean charges of an element differed by 0.01 e in the median, and by about 0.3 e at most, in perchlorates, where our DFT code's match a calculation with all the electrons."}, "notes": ["Sites are numbered by element in the order of the structure's list, and are given only where an element's atoms differ by 0.05 e or more.", "A Bader charge is not an oxidation state: in a salt it's usually smaller, and in an alloy it also counts how the atoms share the space.", "Our own script averages the atoms' charges, and gives any maximum of the density on a bond between two like atoms of a non-metal or metalloid to those atoms.", "Electrons between the atoms, as in an electride, count as an atom's unless the density has a maximum there."], "values": {"mean_charges_e": {"Ca": 1.32, "Zn": -1.21, "Al": -0.48}, "charges_of_unlike_sites_e": {"Al1": -0.63, "Al2": -0.57, "Al3": -0.24}, "mean_basin_volumes_Å3": {"Ca": 14.8, "Zn": 27.0, "Al": 25.2}}, "structure": {"cell": {"a": 10.722, "b": 4.548, "c": 7.443, "beta": 133.29}, "sites": [["Ca", "2a", 0, 0, 0], ["Ca", "2a", 0.095, 0, 0.5967], ["Zn", "2a", 0.3821, 0, 0.5723], ["Al", "2a", 0.3857, 0, 0.2001], ["Al", "2a", 0.7037, 0, 0.01], ["Al", "2a", 0.714, 0, 0.4002]], "relaxed_in": "r²SCAN", "starting_structure": "a calculated one from the Alexandria database"}, "ground_state": {"method": "r²SCAN", "program": "our DFT code", "energy_above_hull_meV_per_atom": 13, "magnetic_order": "none"}, "run_times": {"this_property": ["Our DFT code, r²SCAN single point with Bader charges (6 atoms, 768 k-points): 27 s on 4 vCPUs (AMD EPYC)."]}}